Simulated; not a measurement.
{"material": "HfO2 with Pb on 6.25% of the cation sites and compensating vacancies on 3.12% of the O sites, stress-free", "series": ["HfO2 with 2 X on cation sites and 2 anion vacancies, in a cell of 32 formula units, stress-free: the element X changes", "Fluorite oxides with 2 Pb on cation sites and 2 anion vacancies, in a cell of 32 formula units, stress-free: the host changes", "HfO2 with n Pb on cation sites and n anion vacancies, in a cell of 32 formula units, stress-free: the number n changes"], "method": "Plane-wave PAW DFT in our DFT code, with static nuclei, in a neutral periodic cell of 32 formula units, Hf30Pb2O62. Structures were searched with the learned potential PET-MAD, which also proposed the steps, and relaxed on r²SCAN+rVV10's forces at the k-point (¼, ¼, ¼). Values in r²SCAN, PBEsol and LDA are each relaxed again in that functional, on its own lattice, and HSE06's are single points on the r²SCAN+rVV10 structures. Energies, gaps and charges are taken on four k-points that include Γ, after a search for lower electronic states, which also tries spin in the main method, and in the others if the gap is narrow. A gap is between the last filled and the first empty level there, a defect's included. The smooth cutoff is centred at 570 eV, or 510 eV in HSE06. The cell's edges are free and its angles held. The polar phase's long axis is a, its polar and spacer layers alternate along b, and its polar axis is c. Space groups are those of the pure oxides. The starting state was tested for a plateau by relaxing its atoms further, towards 0.001 eV/Å, and then its cell if they moved, and any fall of over 0.5 meV per formula unit was kept. The reversed states and any minimum on a route weren't tested so. The cations are in one fixed quasi-random arrangement. Coordinations are Hoppe's effective ones, with their weighted bond lengths. The dopants' and vacancies' sites aren't searched again in the reversed state, so it can differ in energy. Uniform reversal is a climbing elastic band on which the rows of anions along c are held in step, as is the ions' net shift along a and b. The atoms are otherwise free. A barrier is its top over the starting state. That top wasn't tested for a second unstable direction, so a lower way may lie beside it. The polarisation is half the charge that a reversal moves along c, by Berry phases. Those phases, and the images' and the reversed state's energies, are at (¼, ¼, ¼). The steepest slope is the field along c at which the band's own path would run downhill throughout. Nothing is relaxed in a field, so it only estimates the intrinsic coercive field. Real films switch by nuclei and moving walls, at lower fields. The free path holds no atoms, and its barrier depends on the cell's size. It was searched with PET-MAD, on which its way between the saddles rests. The other methods have only the saddle that is highest in the main one.", "known_errors": ["The checks against measurements give mean differences, for r²SCAN+rVV10 unless another method is named. Our marks were set beforehand. A value's is in brackets, and changes between compositions or stresses have to be within 50% of their size, with 80% going the right way.", "The polarisation by the tetragonal route, against spontaneous ones inferred from Y-doped HfO2 films: 12% off on 3 values (mark 20%). This met our marks.", "That polarisation, against √3 times the remanent one of (111) HfO2 films with Ce, Y or Zr: 2.1 times as large on 5 values (mark 20%); the changes are 46% off; 2 of 2 go the right way. This missed our marks. A remanent value counts only the part of a film that is polar and switches.", "The steepest slope of a uniform reversal's energy against its polarisation, on the route where it's least, against the coercive fields along c of (111) HfO2 films with Ce, Y or Zr: 7.7 times as large on 5 values (mark 50%). This missed our marks. Films switch by nuclei and moving walls.", "Barriers have no measured values. Other dopants weren't checked, nor the effects of vacancies or strain.", "VASP's r²SCAN+rVV10 differs by 4% on 22 barriers (of 74 meV per formula unit on average).", "In undoped crystals, on 24 barriers (of 106 meV per formula unit on average), the differences from the RPA are 5% for r²SCAN+rVV10, 7% for r²SCAN, 5% for PBEsol, 9% for LDA and 12% for HSE06.", "The free path is searched twice, the second time harder, and the lower sound one is kept. ", "Our DFT code warns that the Berry phases' mesh is coarse, but 2×2×4 k-points changed 15 polarisations by 0.3% at most.", "Another quasi-random arrangement of the dopants changed 48 uniform barriers by 11% on average, and 37 meV per formula unit at most."], "starting_state": {"r²SCAN+rVV10": {"a_b_c_A": [5.262, 5.008, 5.079], "volume_per_cation_site_A3": 33.46, "by_element": {"Pb": {"coordination": 5.5, "bond_A": 2.416, "bader_charge_e": 1.36}, "Hf": {"coordination": 6.6, "bond_A": 2.125, "bader_charge_e": 2.72}, "O": {"coordination": 3.3, "bond_A": 2.128, "bader_charge_e": -1.36}}, "mean_anion_shifts_from_fluorite_A": {"tetragonal_along_a": 0.353, "polar_along_c": 0.284, "antipolar_along_c": 0.292}}, "gap_eV": {"r²SCAN+rVV10": 3.3, "HSE06": 4.05}}, "uniform_reversal": {"by the tetragonal structure": {"motion": "The threefold oxygens go back through their fluorite sites, and the same layers end polar.", "barrier_meV_per_formula_unit": {"r²SCAN+rVV10": 97.1, "r²SCAN": 88.8, "PBEsol": 87.5, "LDA": 91.4, "HSE06": 86.5}, "polarisation_uC_per_cm2": {"r²SCAN+rVV10": 43.0, "r²SCAN": 40.5, "PBEsol": 43.3, "LDA": 45.8}, "steepest_slope_as_a_field_there_and_back_MV_per_cm": {"r²SCAN+rVV10": [22.5, 14.7], "r²SCAN": [20.9, 13.9], "PBEsol": [20.9, 14.7], "LDA": [23.0, 13.9]}, "reversed_state's_energy_meV_per_formula_unit": {"r²SCAN+rVV10": 89.2, "r²SCAN": 85.5, "PBEsol": 80.4, "LDA": 83.2}, "r²SCAN+rVV10": {"tetragonal_minimum": "a distorted one, in which only 22% of the Hf and Zr that could have eight bonds keep them", "anions'_mean_travel_against_the_cations_A": 0.464, "effective_charge_of_an_anion_over_that_travel_e": -2.0, "images": {"charge_switched_uC_per_cm2": [0.0, 6.0, 14.7, 25.5, 32.3, 38.0, 42.6, 48.0, 55.6, 65.5, 75.9, 81.0, 86.0], "energy_meV_per_formula_unit": [0.0, 19.5, 52.9, 62.9, 55.5, 40.1, 34.7, 48.0, 74.5, 89.5, 97.0, 94.1, 89.2], "largest_force_left_eV_per_A": 0.06}}, "top": {"r²SCAN+rVV10": {"a_b_c_A": [5.239, 5.077, 5.079], "volume_per_cation_site_A3": 33.77, "by_element": {"Pb": {"coordination": 5.5, "bond_A": 2.374, "bader_charge_e": 1.35}, "Hf": {"coordination": 6.3, "bond_A": 2.119, "bader_charge_e": 2.73}, "O": {"coordination": 3.2, "bond_A": 2.126, "bader_charge_e": -1.36}}, "mean_anion_shifts_from_fluorite_A": {"tetragonal_along_a": 0.314, "polar_along_c": -0.124, "antipolar_along_c": -0.113}}, "gap_eV": {"r²SCAN+rVV10": 3.37, "HSE06": 4.12}}}, "with the layers changing roles": {"motion": "The spacer layers turn polar as the polar ones turn into spacers. Halfway is the Pbcn structure, or the tetragonal one where the antipolar shift vanishes.", "barrier_meV_per_formula_unit": {"r²SCAN+rVV10": 84.8, "r²SCAN": 78.9, "PBEsol": 77.0, "LDA": 79.7, "HSE06": 73.6}, "polarisation_uC_per_cm2": {"r²SCAN+rVV10": 47.6, "r²SCAN": 44.7, "PBEsol": 47.6, "LDA": 50.7}, "steepest_slope_as_a_field_there_and_back_MV_per_cm": {"r²SCAN+rVV10": [13.5, 6.0], "r²SCAN": [12.8, 5.7], "PBEsol": [12.2, 5.3], "LDA": [13.0, 4.4]}, "reversed_state's_energy_meV_per_formula_unit": {"r²SCAN+rVV10": 58.4, "r²SCAN": 54.6, "PBEsol": 55.1, "LDA": 59.8}, "antipolar_shift_near_halfway_A": {"r²SCAN+rVV10": 0.08, "r²SCAN": 0.09, "PBEsol": 0.07, "LDA": 0.05}, "r²SCAN+rVV10": {"anions'_mean_travel_against_the_cations_A": 0.528, "effective_charge_of_an_anion_over_that_travel_e": -1.94, "images": {"charge_switched_uC_per_cm2": [0.0, -1.0, 1.3, 5.4, 9.8, 17.1, 25.6, 35.4, 49.0, 64.0, 65.0, 71.3, 76.9, 83.0, 89.3, 95.2], "energy_meV_per_formula_unit": [0.0, 0.3, 0.4, 5.9, 16.1, 36.6, 54.6, 66.8, 76.8, 84.6, 84.6, 81.2, 74.2, 67.9, 62.1, 58.4], "largest_force_left_eV_per_A": 0.05}}, "top": {"r²SCAN+rVV10": {"a_b_c_A": [5.23, 5.076, 5.087], "volume_per_cation_site_A3": 33.77, "by_element": {"Pb": {"coordination": 6.1, "bond_A": 2.418, "bader_charge_e": 1.38}, "Hf": {"coordination": 6.2, "bond_A": 2.117, "bader_charge_e": 2.73}, "O": {"coordination": 3.2, "bond_A": 2.124, "bader_charge_e": -1.36}}, "mean_anion_shifts_from_fluorite_A": {"tetragonal_along_a": 0.301, "polar_along_c": -0.071, "antipolar_along_c": 0.126}}, "gap_eV": {"r²SCAN+rVV10": 3.61, "HSE06": 4.37}}}, "across the cation planes": {"motion": "The threefold oxygens go on through a plane of cations, by the Pbcm structure. That moves charge the opposite way to the other two routes.", "barrier_meV_per_formula_unit": {"r²SCAN+rVV10": 144.0, "r²SCAN": 155.8, "PBEsol": 142.7, "LDA": 138.3, "HSE06": 170.2}, "polarisation_uC_per_cm2": {"r²SCAN+rVV10": 64.5, "r²SCAN": 66.0, "PBEsol": 64.3, "LDA": 63.9}, "steepest_slope_as_a_field_there_and_back_MV_per_cm": {"r²SCAN+rVV10": [17.0, 17.1], "r²SCAN": [18.0, 18.1], "PBEsol": [17.9, 18.2], "LDA": [19.1, 18.7]}, "reversed_state's_energy_meV_per_formula_unit": {"r²SCAN+rVV10": 0.1, "r²SCAN": 0.1, "PBEsol": 0.1, "LDA": 0.1}, "r²SCAN+rVV10": {"anions'_mean_travel_against_the_cations_A": 0.662, "effective_charge_of_an_anion_over_that_travel_e": -2.1, "images": {"charge_switched_uC_per_cm2": [0.0, 7.8, 18.4, 31.3, 46.4, 64.6, 82.5, 97.4, 110.2, 121.0, 129.0], "energy_meV_per_formula_unit": [0.0, 9.3, 39.7, 85.0, 126.7, 143.9, 127.1, 86.3, 41.1, 9.9, 0.1], "largest_force_left_eV_per_A": 0.05}}, "top": {"r²SCAN+rVV10": {"a_b_c_A": [5.274, 4.956, 5.01], "volume_per_cation_site_A3": 32.74, "by_element": {"Pb": {"coordination": 5.2, "bond_A": 2.404, "bader_charge_e": 1.36}, "Hf": {"coordination": 6.1, "bond_A": 2.113, "bader_charge_e": 2.71}, "O": {"coordination": 3.1, "bond_A": 2.108, "bader_charge_e": -1.35}}, "mean_anion_shifts_from_fluorite_A": {"tetragonal_along_a": 0.356, "polar_along_c": 0.606, "antipolar_along_c": 0.607}}, "gap_eV": {"r²SCAN+rVV10": 3.4, "HSE06": 4.15}}}}, "easiest_uniform_route": {"r²SCAN+rVV10": "with the layers changing roles", "r²SCAN": "with the layers changing roles", "LDA": "with the layers changing roles", "HSE06": "with the layers changing roles"}, "lowest_free_path_found": {"search": "PET-MAD relaxed 14 paths, towards 3 reversed states. The one that was kept, by its r²SCAN+rVV10 top, began as the route across the cation planes, taken by single rows of oxygen. It has 10 high summits in PET-MAD, of which r²SCAN+rVV10 refined 4.", "barrier_meV_per_formula_unit": {"r²SCAN+rVV10": 30.4, "r²SCAN": 35.9, "PBEsol": 30.7, "LDA": 29.7, "HSE06": 41.3}, "PET-MAD": {"deepest_well_on_the_way_under_both_polar_states_meV_per_formula_unit": 12}, "r²SCAN+rVV10": {"barrier_eV_per_cell": 0.97, "barrier_over_the_lowest_uniform_one": 0.36, "rows_of_oxygen_at_the_top": {"under a fifth of the way": 4, "on their way": 4, "over four fifths of the way": 0}}, "top": {"r²SCAN+rVV10": {"a_b_c_A": [5.242, 4.973, 5.082], "volume_per_cation_site_A3": 33.12, "by_element": {"Pb": {"coordination": 5.5, "bond_A": 2.427, "bader_charge_e": 1.36}, "Hf": {"coordination": 6.5, "bond_A": 2.125, "bader_charge_e": 2.72}, "O": {"coordination": 3.3, "bond_A": 2.127, "bader_charge_e": -1.36}}, "mean_anion_shifts_from_fluorite_A": {"tetragonal_along_a": 0.342, "polar_along_c": 0.489, "antipolar_along_c": 0.498}}, "gap_eV": {"r²SCAN+rVV10": 3.41, "HSE06": 4.16}}}, "changes": {"from": "HfO2, stress-free", "the barrier to uniform reversal by the tetragonal structure, in meV per formula unit": {"r²SCAN+rVV10": 11.5, "r²SCAN": 4.2, "PBEsol": 7.7, "LDA": 12.5, "HSE06": 6.3, "methods_agree_on_the_sign": "yes"}, "the barrier to uniform reversal with the layers changing roles, in meV per formula unit": "Not compared, as the two cases' bands pass by different structures halfway.", "the barrier to uniform reversal across the cation planes, in meV per formula unit": {"r²SCAN+rVV10": -23.7, "r²SCAN": -26.2, "PBEsol": -27.8, "LDA": -27.9, "HSE06": -29.9, "methods_agree_on_the_sign": "yes"}, "the barrier on the lowest free path found, in meV per formula unit": {"r²SCAN+rVV10": -30.5, "r²SCAN": -29.5, "PBEsol": -29.3, "methods_agree_on_the_sign": "yes"}, "the polarisation that reverses by the tetragonal structure, in μC/cm²": {"r²SCAN+rVV10": -10.9, "r²SCAN": -11.7, "PBEsol": -11.1, "LDA": -11.1, "methods_agree_on_the_sign": "yes"}, "the polarisation that reverses across the cation planes, in μC/cm²": {"r²SCAN+rVV10": -3.7, "r²SCAN": -3.3, "PBEsol": -3.4, "LDA": -3.5, "methods_agree_on_the_sign": "yes"}}, "r²SCAN+rVV10_structure_at_the_top_with_the_layers_changing_roles": {"cell_A": [[10.46, 0.0, 0.0], [0.0, 10.152, 0.0], [0.0, 0.0, 10.175]], "fractional_positions": {"Pb": "0.9933 0.9816 0.0114; 0.2621 0.4835 0.2543", "Hf": "0.0070 0.0059 0.5273; 0.9758 0.2493 0.2713; 0.9924 0.2713 0.7798; 0.0143 0.5019 0.0306; 0.0132 0.4950 0.5165; 0.9868 0.7564 0.2823; 0.0156 0.7403 0.7558; 0.2306 0.9973 0.2772; 0.2456 0.0009 0.7601; 0.2350 0.2263 0.0060; 0.2590 0.2614 0.5233; 0.2440 0.5005 0.7817; 0.2693 0.7650 0.0304; 0.2580 0.7518 0.5153; 0.5009 0.0148 0.0273; 0.5036 0.9967 0.5301; 0.4952 0.2444 0.2807; 0.4900 0.2623 0.7763; 0.5097 0.5190 0.0127; 0.5082 0.4979 0.5260; 0.4986 0.7574 0.2824; 0.4951 0.7498 0.7641; 0.7381 0.0041 0.2729; 0.7467 0.0204 0.7643; 0.7457 0.2521 0.0210; 0.7593 0.2657 0.5313; 0.7378 0.5015 0.2789; 0.7566 0.5190 0.7812; 0.7510 0.7552 0.0327; 0.7635 0.7625 0.5318", "O": "0.1472 0.1008 0.1265; 0.0741 0.1087 0.3693; 0.1631 0.1148 0.6164; 0.1086 0.1297 0.8684; 0.0865 0.3503 0.1389; 0.1365 0.3631 0.4083; 0.1068 0.3786 0.6536; 0.1459 0.3706 0.8997; 0.1683 0.6071 0.0933; 0.0920 0.6213 0.3830; 0.1579 0.6281 0.6365; 0.0854 0.5975 0.8640; 0.1169 0.8470 0.1589; 0.1423 0.8738 0.4063; 0.1069 0.8807 0.6470; 0.1695 0.8552 0.8809; 0.3952 0.1744 0.1228; 0.3306 0.1412 0.3755; 0.4078 0.1349 0.6384; 0.3517 0.1204 0.8839; 0.4077 0.3679 0.4166; 0.3540 0.3817 0.6587; 0.3928 0.3792 0.9143; 0.4179 0.6581 0.1269; 0.3494 0.6439 0.3828; 0.4068 0.6323 0.6320; 0.3549 0.6326 0.8835; 0.3558 0.9121 0.1448; 0.3942 0.8865 0.4003; 0.3591 0.8772 0.6486; 0.4276 0.8748 0.9041; 0.6390 0.1342 0.1441; 0.5805 0.1000 0.3797; 0.6529 0.1261 0.6272; 0.5979 0.1417 0.8910; 0.5611 0.3919 0.1572; 0.6483 0.3634 0.3972; 0.6062 0.3766 0.6535; 0.6497 0.3982 0.9046; 0.6581 0.6194 0.1350; 0.5882 0.6084 0.3805; 0.6578 0.6266 0.6369; 0.6100 0.6454 0.8891; 0.5989 0.8804 0.1476; 0.6467 0.8634 0.3996; 0.6104 0.8801 0.6553; 0.6949 0.9087 0.9148; 0.8812 0.1323 0.1365; 0.8269 0.1435 0.3857; 0.9096 0.1473 0.6326; 0.8433 0.1586 0.8733; 0.8306 0.3782 0.1514; 0.8924 0.3883 0.3992; 0.8560 0.3936 0.6531; 0.8956 0.4047 0.8981; 0.9105 0.6332 0.1363; 0.8340 0.6431 0.3841; 0.9100 0.6390 0.6252; 0.8525 0.6786 0.8754; 0.8443 0.8692 0.1666; 0.8935 0.8870 0.4104; 0.8628 0.8885 0.6680"}}, "run_times": ["tighter r²SCAN+rVV10 relaxations of the phases in our DFT code, 15 runs (94 atoms): 80 to 716 s each on 8 vCPUs (AMD EPYC, Intel Xeon).", "one route's r²SCAN+rVV10 relaxations and elastic bands in our DFT code, with starts and steps from PET-MAD, 4 runs (94 atoms): 1,299 to 2,392 s each on 8 vCPUs (AMD EPYC, Intel Xeon).", "a search for paths with PET-MAD, and its r²SCAN+rVV10 saddles in our DFT code, 2 runs (94 atoms): 1,607 to 2,116 s each on 16 vCPUs (AMD EPYC).", "r²SCAN+rVV10 single points in our DFT code, with a search for lower electronic states and Bader charges (94 atoms): 1,613 s on 16 vCPUs (Intel Xeon 6975P-C).", "the phases, bands and saddle relaxed again in r²SCAN, in our DFT code, with steps from PET-MAD (94 atoms): 2,186 s on 8 vCPUs (AMD EPYC).", "tighter r²SCAN relaxations of the phases in our DFT code (94 atoms): 286 s on 8 vCPUs (AMD EPYC).", "r²SCAN single points in our DFT code, with a search for lower electronic states (94 atoms): 335 s on 16 vCPUs (AMD EPYC 9R45).", "the phases, bands and saddle relaxed again in PBEsol, in our DFT code, with steps from PET-MAD (94 atoms): 1,397 s on 8 vCPUs (AMD EPYC).", "tighter PBEsol relaxations of the phases in our DFT code (94 atoms): 195 s on 8 vCPUs (AMD EPYC).", "PBEsol single points in our DFT code, with a search for lower electronic states (94 atoms): 193 s on 16 vCPUs (AMD EPYC 9R45).", "the phases, bands and saddle relaxed again in LDA, in our DFT code, with steps from PET-MAD (94 atoms): 1,676 s on 8 vCPUs (AMD EPYC).", "tighter LDA relaxations of the phases in our DFT code (94 atoms): 141 s on 8 vCPUs (AMD EPYC).", "LDA single points in our DFT code, with a search for lower electronic states (94 atoms): 79 s on 16 vCPUs (AMD EPYC 9R45).", "HSE06 single points in our DFT code, with a search for lower electronic states, 2 runs (94 atoms): 14 to 80 s each on one H100.", "r²SCAN+rVV10 single points in our DFT code, with a search for lower electronic states and Berry phases (94 atoms): 4,006 s on 16 vCPUs (Intel Xeon).", "r²SCAN single points in our DFT code, with a search for lower electronic states and Berry phases (94 atoms): 1,785 s on 16 vCPUs (Intel Xeon 6975P-C).", "PBEsol single points in our DFT code, with a search for lower electronic states and Berry phases (94 atoms): 381 s on 16 vCPUs (AMD EPYC 9R45).", "LDA single points in our DFT code, with a search for lower electronic states and Berry phases (94 atoms): 346 s on 16 vCPUs (AMD EPYC 9R45).", "r²SCAN+rVV10 single points in our DFT code, with a search for lower electronic states, 2 runs (94 atoms): 133 to 137 s each on 16 vCPUs (AMD EPYC)."]}